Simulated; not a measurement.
{"formula": "Li2IBr", "space_group": "P3m1", "property": "effective masses", "method": {"name": "r²SCAN+rVV10 without spin–orbit coupling or phonons, as the bare bands' conductivity masses, averaged over each edge's carriers at 300 K", "program": "The DFT code and BoltzTraP2 26.3.1", "known_error": "In our tests against HSE06 with spin–orbit coupling, r²SCAN's mean masses were 8% off for the electrons of 12 semiconductors and 13% off for the holes of nine, which were mostly too light."}, "notes": ["A carrier's mass is the harmonic mean over directions.", "The distance to the next band is the least at one k-point, among the states within 0.1 eV of the edge.", "Spin–orbit coupling on its heavy atoms can change the masses markedly.", "Spin–orbit coupling splits a degenerate valence top, and can make the holes' density-of-states mass lighter.", "The remaining notes are on the crystal's structure and ground state.", "The gap of a halide in r²SCAN+rVV10 is typically 25 to 35% too narrow, by our tests.", "With spin–orbit coupling a gap in r²SCAN+rVV10 is usually too narrow, so it needn't be nearer the real one than the gap without."], "values": {"electron_mass_mₑ": 0.41, "electron_masses_by_direction_mₑ": {"in the ab plane": 0.43, "along c": 0.37}, "electron_density_of_states_mass_mₑ": 0.4, "effective_density_of_conduction_states_at_300_K_per_cm3": 6.4e+18, "conduction_bottom_at": "Γ", "distance_to_the_next_conduction_band_eV": 1.73, "hole_mass_mₑ": 1.6, "hole_masses_by_direction_mₑ": {"in the ab plane": 1.1, "along c": 30}, "hole_density_of_states_mass_mₑ": 4.0, "effective_density_of_valence_states_at_300_K_per_cm3": 2e+20, "valence_top_at": "Γ", "distance_to_the_next_valence_band_eV": 0.0}, "structure": {"cell": {"a": 4.325, "c": 6.963}, "sites": [["Li", "1a", 0, 0, 0], ["Li", "1b", "1/3", "2/3", 0.4524], ["I", "1a", 0, 0, 0.6005], ["Br", "1b", "1/3", "2/3", 0.0937]], "relaxed_in": "r²SCAN+rVV10", "starting_structure": "a calculated one from the Materials Project"}, "ground_state": {"method": "r²SCAN+rVV10", "program": "dft", "energy_above_hull_meV_per_atom": 19, "magnetic_order": "none"}, "notes_on_the_results": {"notes": ["Two bands meet at the valence top, to within 5 meV."]}, "run_times": {"this_property": ["r²SCAN+rVV10 single point with band energies, 5 runs (4 atoms, 108 k-points): from 8 s (bands at 103 k-points) to 16 s (bands at 320 k-points) on 4 vCPUs (Intel Xeon), summing to 59 s.", "BoltzTraP2, band interpolation and Boltzmann transport (4 atoms, 4 bands, 264 irreducible k-points): 4 s on 4 vCPUs (AMD EPYC).", "Together these used 4.2 vCPU-minutes."]}}